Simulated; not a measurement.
{"title": "On CaF₂(111), HCl hands one Cl to one Ca atom, and leaves with one of the surface's halogen atoms", "sort": "barrier of a ligand exchange", "process": "A model of a step in thermal atomic layer etching. Materials and reagents are varied systematically, so this pair needn't be a known or workable etch.", "equation": "F* + HCl → Cl* + HF", "notation": "A star marks what is bound to the surface. Each gas is the one written molecule, though some would condense or form dimers, as those of Al and Ga do strongly.", "surface": "CaF₂(111). The reacting atom is one of the top Ca atoms, chosen for its low coordination. It starts with 7 F as neighbours, of which no F is terminal. Only paths that hand the ligand to that atom were searched.", "series": [{"series": "On fluorides and fluorinated surfaces, HCl hands one Cl to a metal atom, and leaves with one of the surface's halogen atoms", "what_changes": "the surface", "here": "CaF₂(111)"}, {"series": "On the (111) face of a fluorite difluoride, HCl hands one Cl to a metal atom, and leaves with one of the surface's halogen atoms", "what_changes": "the compound", "here": "CaF₂"}, {"series": "On CaF₂(111), a reagent hands one Cl to one Ca atom, and leaves with one of the surface's halogen atoms", "what_changes": "the reagent", "here": "HCl"}, {"series": "On CaF₂(111), HL hands one L to one Ca atom, and leaves with one of the surface's halogen atoms", "what_changes": "the ligand L", "here": "Cl"}], "method": {"slab": "The slab was cut from the crystal, at r²SCAN+rVV10's lattice, as a stoichiometric and nonpolar one whose ending the learned potential PET-MAD chose. Both its sides were relaxed in r²SCAN+rVV10 before its lowest atoms were held. For this record DFT relaxed all but the 24 held atoms of the slab's 108 (Ca₃₆F₇₂), in a periodic cell of 13.27 by 13.27 Å at 60° (1.52 nm²) that is 22.5 Å high.", "dft": "Plane-wave PAW DFT, with a cutoff of 570 eV (around which the plane waves fade out), the Γ point alone, Gaussian smearing of 0.02 eV and a dipole correction. Each gas is one molecule in a box, at the same cutoff. Structures were converged on r²SCAN+rVV10's own forces, to 0.03 eV/Å unless a doubt says otherwise, by our optimiser, in which a learned potential only chooses the next point. Each energy is then a single point with a search for lower electronic states, magnetic ones included. The values in HSE06-D3(BJ), rev-vdW-DF2, RPBE and ωB97M-V are such single points on r²SCAN+rVV10's structures, and not those methods' own minima or saddles. RPBE has no dispersion term, so can put a state that dispersion binds, as it does a large adsorbed molecule, far too high.", "search": "Paths were searched with the potential PET-MAD (PET-MAD-S 1.6, learned from r²SCAN without spin), with D3(BJ) added. From 16 choices of reacting atoms it relaxed 194 poses with the bonds half made, tried to climb from 19 of them to saddles, and drove the bonds from 20 other starts, and found 11 paths, repeats included. The choices were of these sorts: H goes to a bridging F of the same Ca atom; H goes to a bridging F that isn't bonded to that Ca atom. 2 of the lowest paths were then tried in DFT. The record gives one that runs downhill from the gas if there is one, and otherwise the lowest, preferring those without side reactions. Each saddle has a negative curvature in DFT, and was followed down on both sides. A lower path, or another reaction altogether, may exist. Any barrier between the gas and the path's start wasn't searched for in DFT. Where a path's products lie above its saddle, it was ranked mostly by their energy in the potential. The potential also searched for deeper bound states, from about 30 starts in which the ligand had already passed.", "zero_point_terms": "They are harmonic, from the vibrations of 6 atoms at and around the reacting bonds, with all the others held.", "warnings": "The optimiser's points go through the program's interface for dynamics, which can warn of a trajectory's energy whenever the search jumps to an unrelated structure. A real change of electronic state at a given structure shows against its single point, and is then listed as a doubt."}, "known_errors": ["This sort missed our check against the temperatures at which chlorosilanes begin to exchange Cl for F on fluoride powders, which tests only an order. Over 14 cases, the path's highest point over the free reagent in r²SCAN+rVV10 put 16 of 22 like pairs (73%) in the measured order, where the mark was 75% and chance gives 50%. No other reagent or sort of surface was tested. Si(CH₃)₄, which doesn't react, lay above SiCl₄ on 5 of the 5 fluorides that have both values, where the mark was 5 of 6. No single step's measured barrier was found.", "A search with twice the effort and another seed led DFT to a highest saddle or a product over 0.1 eV lower in 8 of 28 repeated cases (by up to 1.19 eV), and to another sort of outcome in 3. On bare oxides alone, it found a lower one in 4 of 7. A finer k-mesh changed 14 cases' energies by 0.003 eV on average (0.4% of their mean size), and by at most 0.01.", "Molecules and crystals passed our check of the changes between like cases, against measured or tabulated enthalpies, which include the vibrations that these energies lack. r²SCAN+rVV10's mean errors, with their shares of the enthalpies' mean size, were 0.17 eV (5%) for 19 sublimations of halides, 0.10 eV (9%) for 13 gaseous dimers and adducts, 0.31 eV (33%) for 9 gas reactions that each exchange two to four F for Cl (half of it from InF₃ alone) and 0.33 eV (35%) for 4 reactions that form gaseous acetylacetonates. In the first two groups its values mostly lie above the enthalpies. On r²SCAN+rVV10's structures the four shares were 4, 8, 50 and 52% in HSE06-D3(BJ); 11, 10, 39 and 46% in rev-vdW-DF2; 43, 42, 41 and 53% in RPBE; 4, 5, 35 and 24% in ωB97M-V.", "Energies are electronic ones, extrapolated to no smearing, with no zero-point, thermal or entropy terms and no spin–orbit coupling. They hold for this slab and coverage, and the slab's size wasn't varied for this case."], "reacting_bonds": {"site_and_mechanism": "H goes to a bridging F of the same Ca atom", "bonds_to_form": ["Cl110–Ca16", "H109–F86"], "bonds_to_break": ["H109–Cl110"], "bonds_free_to_break_or_stay": ["F86–Ca16"]}, "outcome": "One saddle was found on the path. This path's largest rise is from the path's end to the products apart. Off this path, a larger rise is the leaving molecule's desorption (with any later settling of the surface), after the exchange, from the most strongly bound state that a separate search found.", "values": [{"quantity": "barrier", "definition": "The energy of the saddle less that of the path's start.", "eV": {"r²SCAN+rVV10": 0.1, "HSE06-D3(BJ)": 0.09, "rev-vdW-DF2": 0.13, "RPBE": 0.14, "ωB97M-V": 0.08}, "agreement": "The slab's 4 methods with dispersion span 0.05 eV.", "zero_point_term_to_add_eV": {"r²SCAN+rVV10": 0.03}}, {"quantity": "saddle's energy from the gas", "definition": "The energy of the saddle less that of the reactants apart. It's negative where the saddle lies below the gas's level.", "eV": {"r²SCAN+rVV10": -0.35, "HSE06-D3(BJ)": -0.38, "rev-vdW-DF2": -0.2, "RPBE": 0.16, "ωB97M-V": -0.18}, "agreement": "The slab's 4 methods with dispersion agree on the sign, and span 0.20 eV, or 57% of r²SCAN+rVV10's value. RPBE, without dispersion, has the opposite sign to r²SCAN+rVV10.", "zero_point_term_to_add_eV": {"r²SCAN+rVV10": 0.08}}, {"quantity": "reverse barrier", "definition": "The energy of the saddle less that of the path's end.", "eV": {"r²SCAN+rVV10": 0.3, "HSE06-D3(BJ)": 0.34, "rev-vdW-DF2": 0.28, "RPBE": 0.28, "ωB97M-V": 0.38}, "agreement": "The slab's 4 methods with dispersion span 0.10 eV, or 33% of r²SCAN+rVV10's value.", "zero_point_term_to_add_eV": {"r²SCAN+rVV10": -0.04}}, {"quantity": "largest rise", "definition": "Each method's own largest rise from one state to a later one, between the reactants and the products, among the path's states that it calculated. In r²SCAN+rVV10 it's from the path's end to the products apart.", "eV": {"r²SCAN+rVV10": 0.46, "HSE06-D3(BJ)": 0.39, "rev-vdW-DF2": 0.37, "RPBE": 0.16, "ωB97M-V": 0.36}, "agreement": "The slab's 4 methods with dispersion span 0.10 eV, or 22% of r²SCAN+rVV10's value.", "zero_point_term_to_add_eV": {"r²SCAN+rVV10": -0.07}}, {"quantity": "adsorption energy", "definition": "The energy of the path's start less that of the reactants apart. It's negative where the gas binds, before it reacts. Only places near the reacting sites were searched.", "eV": {"r²SCAN+rVV10": -0.45, "HSE06-D3(BJ)": -0.47, "rev-vdW-DF2": -0.33, "RPBE": 0.02, "ωB97M-V": -0.26}, "agreement": "The slab's 4 methods with dispersion agree on the sign, and span 0.21 eV, or 47% of r²SCAN+rVV10's value.", "zero_point_term_to_add_eV": {"r²SCAN+rVV10": 0.04}}, {"quantity": "reaction energy", "definition": "The energy of the products apart less that of the reactants apart. It's negative where the step releases energy. The surface after was relaxed from this path's end, and may not be in its lowest form.", "eV": {"r²SCAN+rVV10": -0.19, "HSE06-D3(BJ)": -0.33, "rev-vdW-DF2": -0.11, "RPBE": 0.01, "ωB97M-V": -0.2}, "agreement": "The slab's 4 methods with dispersion agree on the sign, and span 0.22 eV, or 116% of r²SCAN+rVV10's value.", "zero_point_term_to_add_eV": {"r²SCAN+rVV10": 0.06}}, {"quantity": "reaction energy before anything leaves", "definition": "The energy of the path's end less that of the reactants apart.", "eV": {"r²SCAN+rVV10": -0.65, "HSE06-D3(BJ)": -0.71, "rev-vdW-DF2": -0.49, "RPBE": -0.12, "ωB97M-V": -0.56}, "agreement": "The slab's 4 methods with dispersion agree on the sign, and span 0.22 eV, or 34% of r²SCAN+rVV10's value. RPBE, without dispersion, has the same sign as r²SCAN+rVV10.", "zero_point_term_to_add_eV": {"r²SCAN+rVV10": 0.12}}, {"quantity": "desorption energy of what leaves", "definition": "The energy of the products apart less that of the path's end. It includes the surface's relaxation afterwards, and no barrier to it was searched for.", "eV": {"r²SCAN+rVV10": 0.46, "HSE06-D3(BJ)": 0.39, "rev-vdW-DF2": 0.37, "RPBE": 0.13, "ωB97M-V": 0.36}, "agreement": "The slab's 4 methods with dispersion agree on the sign, and span 0.10 eV, or 22% of r²SCAN+rVV10's value. RPBE, without dispersion, has the same sign as r²SCAN+rVV10.", "zero_point_term_to_add_eV": {"r²SCAN+rVV10": -0.07}}, {"quantity": "energy of the deepest bound state that a separate search found", "definition": "From the reactants apart. The potential proposed it, and DFT relaxed it. The way into it wasn't calculated. In it the exchange is done, and the molecule that is to leave is still adsorbed. It has the bonds Ca16–Cl110 2.81, Ca22–Cl110 2.81, Ca31–Cl110 2.81, Ca33–F86 2.30 and F86–H109 1.01 Å.", "eV": {"r²SCAN+rVV10": -0.92, "HSE06-D3(BJ)": -1.01, "rev-vdW-DF2": -0.75, "RPBE": -0.33, "ωB97M-V": -0.8}, "agreement": "The slab's 4 methods with dispersion agree on the sign, and span 0.26 eV, or 28% of r²SCAN+rVV10's value. RPBE, without dispersion, has the same sign as r²SCAN+rVV10."}, {"quantity": "rise from that state", "definition": "The energy of the leaving gas and the surface after the step, less that state's. It is the leaving molecule's desorption (with any later settling of the surface), after the exchange, from the most strongly bound state that a separate search found. It matters only if the molecule reaches that state. The other values count from the path's own states.", "eV": {"r²SCAN+rVV10": 0.74, "HSE06-D3(BJ)": 0.68, "rev-vdW-DF2": 0.64, "RPBE": 0.34, "ωB97M-V": 0.6}, "agreement": "The slab's 4 methods with dispersion span 0.14 eV, or 19% of r²SCAN+rVV10's value."}], "rate_constants": {"about": "log₁₀ of rates in s⁻¹ over one saddle at one site, by harmonic transition-state theory. Each takes its method's energies, and r²SCAN+rVV10's quantum vibrations of the atoms that the zero-point terms cover, with those under 50 cm⁻¹ raised to that. The spread is that of the methods with dispersion. It isn't the whole error, since tunnelling, other paths, anharmonic motion and the other atoms' entropy are left out. None is given where a barrier is too low for the theory, or from a molecule that the method binds by under 3kT. They haven't been checked against measurements, and aren't rates of growth or etching.", "tables": [{"of": "From the gas over the saddle. It's for a free site and an ideal gas at 1 Torr, and holds while adsorbed molecules mostly desorb again. None is given where they would mostly fill the site. The products lie above this saddle, so the whole step can be far slower.", "rates": [{"celsius": 150, "log10_per_second": {"r²SCAN+rVV10": null, "HSE06-D3(BJ)": null, "rev-vdW-DF2": 4.1, "RPBE": -0.2, "ωB97M-V": 3.8}}, {"celsius": 250, "log10_per_second": {"r²SCAN+rVV10": null, "HSE06-D3(BJ)": null, "rev-vdW-DF2": 3.8, "RPBE": 0.3, "ωB97M-V": 3.6}}, {"celsius": 350, "log10_per_second": {"r²SCAN+rVV10": 4.7, "HSE06-D3(BJ)": null, "rev-vdW-DF2": 3.6, "RPBE": 0.7, "ωB97M-V": 3.4}}]}, {"of": "From the path's start over the saddle. The molecule can desorb instead, so this doesn't rank gases by how readily they react. The products lie above this saddle, so the whole step can be far slower.", "rates": [{"celsius": 150, "log10_per_second": {"r²SCAN+rVV10": 10.8, "HSE06-D3(BJ)": 10.9, "rev-vdW-DF2": 10.4, "RPBE": null, "ωB97M-V": 11.0}, "spread_in_decades": 0.6}, {"celsius": 250, "log10_per_second": {"r²SCAN+rVV10": 11.1, "HSE06-D3(BJ)": 11.2, "rev-vdW-DF2": 10.8, "RPBE": null, "ωB97M-V": 11.3}, "spread_in_decades": 0.5}, {"celsius": 350, "log10_per_second": {"r²SCAN+rVV10": 11.3, "HSE06-D3(BJ)": 11.4, "rev-vdW-DF2": 11.1, "RPBE": null, "ωB97M-V": 11.5}, "spread_in_decades": 0.4}]}, {"of": "Backwards from the path's end over the saddle. The molecule can desorb instead, so this doesn't rank gases by how readily they react.", "rates": [{"celsius": 150, "log10_per_second": {"r²SCAN+rVV10": 9.1, "HSE06-D3(BJ)": 8.7, "rev-vdW-DF2": 9.3, "RPBE": null, "ωB97M-V": 8.1}, "spread_in_decades": 1.2}, {"celsius": 250, "log10_per_second": {"r²SCAN+rVV10": 9.7, "HSE06-D3(BJ)": 9.3, "rev-vdW-DF2": 9.9, "RPBE": null, "ωB97M-V": 8.9}, "spread_in_decades": 1.0}, {"celsius": 350, "log10_per_second": {"r²SCAN+rVV10": 10.1, "HSE06-D3(BJ)": 9.8, "rev-vdW-DF2": 10.2, "RPBE": null, "ωB97M-V": 9.4}, "spread_in_decades": 0.8}]}]}, "notes": ["The bond H109–F86 is already made at the path's start, so the reagent is chemically bound there, and any barrier to that bond's forming is unknown."], "states": {"about": "All of these are r²SCAN+rVV10's, unless a key names another method. An atom's number is its place in the cell, and a bonded neighbour is any atom within about 1.3 times the sum of the covalent radii, which at a saddle can be a mere contact. Energies count from the surface before the step, with any arriving gas far away. An imaginary wavenumber is from DFT's curvature along a direction that the optimiser's model gave, so its size is a lower limit. Stiff vibrations are the harmonic ones above 1300 cm⁻¹, of the atoms around the reacting bonds alone. A slab's gap and edges are those of the whole thin slab at its k-points, surface states and underside included, so they aren't the material's own. Where a molecule has no bound empty level, its LUMO is a state of its box. The dipole is the whole cell's, and is positive where its positive end is on top.", "in_order": [{"state": "the surface before the step", "is": "a minimum", "lengths_Å": {"F86–Ca16": 2.35}, "bonded_neighbours_Å": {"Ca16": "F64 2.33, F84 2.35, F65 2.35, F67 2.35, F96 2.35, F87 2.35, F86 2.35", "F86": "Ca22 2.35, Ca16 2.35, Ca31 2.35"}, "bader_charges_e": {"Ca16": 1.7, "F86": -0.86}, "gap_eV": {"r²SCAN+rVV10": 7.54, "HSE06-D3(BJ)": 8.63}, "band_edges_from_the_vacuum_eV": {"r²SCAN+rVV10": {"highest_filled": -8.5, "lowest_empty": -0.96}, "HSE06-D3(BJ)": {"highest_filled": -9.57, "lowest_empty": -0.93}}, "dipole_e_Å": 0.02}, {"state": "the arriving gas", "is": "a molecule of HCl", "lengths_Å": {"H109–Cl110": 1.28}, "stiff_vibrations_per_cm": [2969], "bonded_neighbours_Å": {"H109": "Cl110 1.28", "Cl110": "H109 1.28"}, "bader_charges_e": {"H109": 0.29, "Cl110": -0.29}, "homo_lumo_gap_eV": {"r²SCAN+rVV10": 7.77, "HSE06-D3(BJ)": 8.29}}, {"state": "the path's start", "is": "a minimum", "energy_eV": -0.45, "lengths_Å": {"Cl110–Ca16": 4.35, "H109–F86": 1.17, "H109–Cl110": 1.51, "F86–Ca16": 2.39}, "bonded_neighbours_Å": {"Ca16": "F96 2.30, F84 2.30, F64 2.32, F87 2.33, F67 2.33, F65 2.37, F86 2.39", "F86": "H109 1.17, Ca16 2.39, Ca31 2.39", "H109": "F86 1.17, Cl110 1.51", "Cl110": "H109 1.51, Ca22 2.80"}, "bader_charges_e": {"Ca16": 1.7, "F86": -0.79, "H109": 0.58, "Cl110": -0.65, "sum over the atoms from the gas": -0.08}, "gap_eV": {"r²SCAN+rVV10": 6.16, "HSE06-D3(BJ)": 6.85}, "dipole_e_Å": -0.38, "other_bonds_since_the_reactants": "Ca22–Cl110 formed, and Ca22–F86 parted"}, {"state": "the saddle", "is": "a saddle", "energy_eV": -0.35, "lengths_Å": {"Cl110–Ca16": 3.46, "H109–F86": 1.05, "H109–Cl110": 1.65, "F86–Ca16": 2.82}, "angles_deg": {"H109–Cl110–Ca16": 58, "F86–Ca16–Cl110": 49, "Cl110–H109–F86": 166, "Ca16–F86–H109": 86}, "imaginary_wavenumber_per_cm": 67, "stiff_vibrations_per_cm": [2022], "bonded_neighbours_Å": {"Ca16": "F96 2.29, F84 2.30, F87 2.30, F67 2.33, F64 2.35, F65 2.36, F86 2.82", "F86": "H109 1.05, Ca31 2.33, Ca16 2.82", "H109": "F86 1.05, Cl110 1.65", "Cl110": "H109 1.65, Ca22 2.78"}, "bader_charges_e": {"Ca16": 1.7, "F86": -0.79, "H109": 0.65, "Cl110": -0.73}, "gap_eV": {"r²SCAN+rVV10": 6.16, "HSE06-D3(BJ)": 6.82}, "dipole_e_Å": -0.37, "other_bonds_since_the_reactants": "Ca22–Cl110 formed, and Ca22–F86 parted"}, {"state": "the path's end", "is": "a minimum", "energy_eV": -0.65, "lengths_Å": {"Cl110–Ca16": 2.81, "H109–F86": 0.96, "H109–Cl110": 1.94, "F86–Ca16": 4.82}, "stiff_vibrations_per_cm": [3313], "bonded_neighbours_Å": {"Ca16": "F84 2.29, F87 2.30, F96 2.31, F64 2.33, F65 2.34, F67 2.36, Cl110 2.81", "F86": "H109 0.96, Ca31 2.46", "H109": "F86 0.96", "Cl110": "Ca22 2.81, Ca16 2.81, Ca31 3.19"}, "bader_charges_e": {"Ca16": 1.68, "F86": -0.77, "H109": 0.71, "Cl110": -0.79}, "gap_eV": {"r²SCAN+rVV10": 6.8, "HSE06-D3(BJ)": 7.47}, "dipole_e_Å": -0.26, "other_bonds_since_the_reactants": "Ca22–Cl110 and Ca31–Cl110 formed, and Ca22–F86 parted"}, {"state": "the surface after the step", "is": "a minimum", "lengths_Å": {"Cl110–Ca16": 2.81}, "bonded_neighbours_Å": {"Ca16": "F84 2.31, F96 2.32, F87 2.32, F64 2.34, F65 2.36, F67 2.36, Cl110 2.81", "Cl110": "Ca16 2.81, Ca22 2.81, Ca31 2.81"}, "bader_charges_e": {"Ca16": 1.68, "Cl110": -0.82}, "gap_eV": {"r²SCAN+rVV10": 6.49, "HSE06-D3(BJ)": 7.16}, "band_edges_from_the_vacuum_eV": {"r²SCAN+rVV10": {"highest_filled": -7.7, "lowest_empty": -1.21}, "HSE06-D3(BJ)": {"highest_filled": -8.34, "lowest_empty": -1.18}}, "dipole_e_Å": -0.22, "other_bonds_since_the_reactants": "Ca22–Cl110 and Ca31–Cl110 formed"}, {"state": "the leaving gas", "is": "a molecule of HF", "lengths_Å": {"H109–F86": 0.92}, "stiff_vibrations_per_cm": [4093], "bonded_neighbours_Å": {"F86": "H109 0.92", "H109": "F86 0.92"}, "bader_charges_e": {"F86": -0.72, "H109": 0.72}, "homo_lumo_gap_eV": {"r²SCAN+rVV10": 9.74, "HSE06-D3(BJ)": 10.74}}]}, "structures": {"about": "Positions in Å of the reacting groups and the atoms that hold them, with the vacuum along +z. The minima and saddles are r²SCAN+rVV10's. The slab is periodic in its plane, so two bonded atoms may be printed a cell apart.", "the path's start": "Ca16 9.96 9.68 13.05; Ca22 10.05 5.57 13.10; Ca31 6.54 7.71 13.04; F64 9.97 9.59 10.72; F65 7.74 9.57 12.23; F67 10.88 7.64 12.39; F84 11.07 11.53 12.25; F86 8.52 8.22 14.27; F87 12.15 9.60 13.81; F96 8.85 11.53 13.82; H109 8.98 7.44 15.01; Cl110 9.63 6.31 15.77", "the saddle": "Ca16 9.99 9.67 13.09; Ca22 10.08 5.60 13.10; Ca31 6.47 7.70 13.04; F64 9.97 9.60 10.73; F65 7.78 9.51 12.26; F67 10.90 7.66 12.33; F84 11.06 11.52 12.26; F86 7.97 8.48 14.66; F87 12.18 9.62 13.79; F96 8.86 11.52 13.83; H109 8.74 7.92 15.08; Cl110 10.14 7.11 15.42", "the path's end": "Ca16 10.02 9.68 13.05; Ca22 10.03 5.64 13.05; Ca31 6.48 7.66 13.13; F64 9.96 9.61 10.72; F65 7.80 9.45 12.36; F67 10.98 7.66 12.28; F84 11.09 11.54 12.24; F86 6.46 7.66 15.59; F87 12.20 9.61 13.81; F96 8.86 11.53 13.81; H109 7.42 7.66 15.64; Cl110 9.18 7.66 14.82", "the deeper bound state": "Ca16 10.01 9.69 13.08; Ca22 10.01 5.69 13.05; Ca31 6.54 7.66 13.05; Ca33 9.75 13.43 13.07; F64 9.99 9.65 10.76; F65 7.77 9.49 12.27; F67 10.99 7.68 12.29; F84 11.13 11.67 12.37; F86 10.68 13.35 15.17; F87 12.21 9.61 13.79; F96 8.76 11.48 13.75; H109 11.66 13.39 14.89; Cl110 8.85 7.68 14.66"}, "run_times": ["search for a molecule's low forms with the learned potential OrbMol-v2, 2 runs (2 atoms): 9 to 16 s each on 8 vCPUs (AMD EPYC).", "search for the step's paths with the learned potential PET-MAD and D3(BJ) (110 atoms): 4,767 s on 16 vCPUs (AMD EPYC).", "r²SCAN+rVV10 relaxation, with the learned potential PET-MAD choosing the steps, 9 runs (108 to 110 atoms): 29 to 160 s each on 16 vCPUs (AMD EPYC, Intel Xeon).", "r²SCAN+rVV10 single point, with a search for lower electronic states, 12 runs (108 to 110 atoms): 49 to 117 s each on 16 vCPUs (AMD EPYC, AMD EPYC 9755, Intel Xeon, Intel Xeon 6975P-C).", "r²SCAN+rVV10 relaxation of a molecule in the DFT code, with the learned potential PET-MAD choosing the steps, 3 runs (2 atoms): 9 to 25 s each on 8 vCPUs (AMD EPYC, Intel Xeon).", "r²SCAN+rVV10 single point of a molecule in the DFT code, with a search for lower electronic states, 5 runs (2 atoms): 14 to 37 s each on 8 vCPUs (AMD EPYC, AMD EPYC 9755).", "r²SCAN+rVV10 search for saddles and their ends in the DFT code, with the learned potential PET-MAD choosing the steps (110 atoms): 412 s on 16 vCPUs (AMD EPYC).", "rev-vdW-DF2 single point of a molecule in the DFT code, with a search for lower electronic states, 4 runs (2 atoms): 14 to 21 s each on 8 vCPUs (AMD EPYC).", "RPBE single point of a molecule in the DFT code, with a search for lower electronic states, 4 runs (2 atoms): 8 to 9 s each on 8 vCPUs (AMD EPYC).", "HSE06-D3(BJ) single point of a molecule in the DFT code, with a search for lower electronic states, 4 runs (2 atoms): 13 to 19 s each on 8 vCPUs (AMD EPYC).", "ωB97M-V single point of a molecule in the DFT code, with a search for lower electronic states, 4 runs (2 atoms): 36 to 66 s each on 8 vCPUs (AMD EPYC).", "rev-vdW-DF2 single point, with a search for lower electronic states, 4 runs (108 to 110 atoms): 33 to 97 s each on 16 vCPUs (AMD EPYC, Intel Xeon).", "RPBE single point, with a search for lower electronic states, 4 runs (108 to 110 atoms): 28 to 58 s each on 16 vCPUs (AMD EPYC, AMD EPYC 9755, Intel Xeon).", "HSE06-D3(BJ) single point, with a search for lower electronic states, 3 runs (108 to 110 atoms): 13 to 22 s each on one H100.", "ωB97M-V single point, with a search for lower electronic states, 2 runs (108 to 110 atoms): 29 to 40 s each on one H100.", "rev-vdW-DF2 single points on 4 structures in the DFT code, with a search for lower electronic states (110 atoms): 372 s on 16 vCPUs (Intel Xeon).", "RPBE single points on 4 structures in the DFT code, with a search for lower electronic states (110 atoms): 121 s on 16 vCPUs (AMD EPYC).", "HSE06-D3(BJ) single points on 4 structures in the DFT code, with a search for lower electronic states (110 atoms): 55 s on one H100.", "ωB97M-V single points on 4 structures in the DFT code, with a search for lower electronic states (110 atoms): 156 s on one H100.", "r²SCAN+rVV10 force constants by finite differences in the DFT code, 5 runs (108 to 110 atoms): 296 to 777 s each on 16 vCPUs (AMD EPYC, Intel Xeon).", "r²SCAN+rVV10 force constants by finite differences in the DFT code, 2 runs (2 atoms): 25 to 41 s each on 8 vCPUs (AMD EPYC).", "search for bound states with the learned potential PET-MAD and D3(BJ) (110 atoms): 281 s on 16 vCPUs (Intel Xeon).", "ωB97M-V single point, with a search for lower electronic states (108 atoms): 35 s on one H200.", "search for low forms with the learned potential PET-MAD and D3(BJ) (108 atoms): 1,207 s on 16 vCPUs (Intel Xeon).", "HSE06-D3(BJ) single point, with a search for lower electronic states (108 atoms): 501 s on 16 vCPUs (Intel Xeon).", "ωB97M-V single point, with a search for lower electronic states (108 atoms): 1,072 s on 16 vCPUs (AMD EPYC).", "r²SCAN+rVV10 relaxation of a molecule in the DFT code, with the learned potential OrbMol-v2 choosing the steps, 2 runs (2 atoms): 12 to 13 s each on 16 vCPUs (AMD EPYC)."]}